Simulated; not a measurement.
{"formula": "K3MnZr2Te6", "space_group": "C2/m", "property": "magnetic ground state among collinear orders", "method": {"name": "r²SCAN+rVV10", "program": "dft", "known_error": "On insulators without a U in our tests, it told rightly whether a magnet has a net moment or is an antiferromagnet in 124 of 135, missed measured ordered moments by 0.4 μB on average, and gave an order to 9 of 22 that really have none. Its competing phases and elements may have used any of our builds. Put on one zero, their energies agreed within 0.13 meV per atom in nine of ten, but about one magnetic run in fifty ended in another state."}, "notes": ["The moments are spins alone, and a site's is that within a sphere whose radius is about 0.4 of its atom's shortest bond.", "The values with spin–orbit coupling rest on a further run, with no atom moved and the spins started along c. All the others leave it out."], "caution": "Some of these results are doubtful; see the notes after them.", "structure": {"cell": {"a": 7.393, "b": 12.696, "c": 8.472, "beta": 107.03}, "sites": [["K", "2a", 0, 0, 0], ["K", "4g", 0, 0.3265, 0], ["Mn", "2d", 0, 0.5, 0.5], ["Zr", "4h", 0, 0.1524, 0.5], ["Te", "4i", 0.2407, 0, 0.7157], ["Te", "8j", 0.2283, 0.3333, 0.6934]], "relaxed_in": "r²SCAN+rVV10", "starting_structure": "a calculated one from the Alexandria database"}, "values": {"magnetic_order": "antiferromagnetic", "kind_of_order_is_decided_in_this_method": true, "net_moment_μB_per_formula_unit": 0.0, "site_moments_μB": {"Mn": [4.49, -4.49], "Zr": [0.27, -0.27]}, "with_spin_orbit": {"sizes_of_spin_moments_μB": {"Mn": 4.49, "Zr": 0.28}}, "without_it_on_the_same_k_points": {"sizes_of_spin_moments_μB": {"Mn": 4.49, "Zr": 0.28}}, "list_of_orders": [{"order": "the ground state's order (spins opposed in all of the Mn–Mn pairs at 7.34 Å and all at 8.47 Å)", "energy_meV_per_magnetic_atom": -15.9}, {"order": "spins opposed in all of the Mn–Mn pairs at 7.34 Å and none at 8.47 Å", "energy_meV_per_magnetic_atom": -12.6}, {"order": "spins opposed in none of the Mn–Mn pairs at 7.34 Å and all at 8.47 Å", "energy_meV_per_magnetic_atom": -3.9}, {"order": "parallel spins on Mn with Zr opposed", "energy_meV_per_magnetic_atom": 0}]}, "ground_state": {"method": "r²SCAN+rVV10", "program": "dft", "energy_above_hull_meV_per_atom": 28}, "notes_on_the_results": {"notes": ["By their coarse meshes of k-points, the list's energies can be several meV off.", "Spins are opposed in all of the Mn–Mn pairs at 7.35 Å and in none at 7.39 Å.", "This is the lowest state found from six collinear starts. The list's distances and energies, per Mn, are from rougher runs with fewer k-points, on the structure relaxed from parallel spins. With the two compared states relaxed and with the full k-points, this state lies 17.0 meV per Mn below the state whose large Mn spins are parallel. The list leaves out further states, from +113 up.", "The ground state's band edges weren't searched for again with spin–orbit coupling, so its gap with that may be too wide.", "Calculated moments can open a gap as narrow as this crystal's in one that is really a metal, as r²SCAN's do in TaSe₂, though a real gap may also be wider."]}}